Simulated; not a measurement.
{"formula": "C18H15Cl2NO3", "space_group": "P-1", "property": "electric field gradients and quadrupole couplings", "method": {"name": "r²SCAN+rVV10", "program": "dft", "known_error": "In our tests on 74 crystals, 83 quadrupole couplings of various elements lay typically 10% from the measured ones, and within 25% four times in five, though small ones can be far off."}, "notes": ["The gradients are for atoms at rest. Vzz is the tensor's principal value of largest size. A coupling is the size of eQVzz/h, for the isotope's tabulated quadrupole moment Q (Stone, IAEA, INDC(NDS)-0833, 2021). A site's number counts its element's sites in the structure's order.", "Our tests had no ²H, and no ¹⁴N in a molecule. Where water or a CH₃, NH₃ or NH₄ group turns, a measured coupling is an average, and can be far smaller.", "The remaining notes are on the crystal's structure and ground state.", "In a crystal of molecules, the gap in r²SCAN+rVV10 was typically 35 to 45% narrower than by G₀W₀ in our tests."], "caution": "Some of these results are doubtful; see the notes after them.", "structure": {"cell": {"a": 6.816, "b": 9.621, "c": 13.564, "alpha": 91.12, "beta": 104.22, "gamma": 108.23}, "sites": [["C", "2i", 0.003, 0.1115, 0.1779], ["C", "2i", 0.0075, 0.3302, 0.4053], ["C", "2i", 0.0262, 0.1362, 0.7906], ["C", "2i", 0.0235, 0.9782, 0.1496], ["C", "2i", 0.065, 0.866, 0.7357], ["C", "2i", 0.0925, 0.1189, 0.7037], ["C", "2i", 0.0957, 0.7231, 0.7069], ["C", "2i", 0.1074, 0.9838, 0.6767], ["C", "2i", 0.1226, 0.7095, 0.5241], ["C", "2i", 0.2165, 0.4094, 0.4375], ["C", "2i", 0.3346, 0.7872, 0.553], ["C", "2i", 0.3414, 0.739, 0.7337], ["C", "2i", 0.3595, 0.5935, 0.7184], ["C", "2i", 0.386, 0.6203, 0.0737], ["C", "2i", 0.4387, 0.8024, 0.8463], ["C", "2i", 0.4492, 0.8206, 0.4743], ["C", "2i", 0.4552, 0.837, 0.6625], ["C", "2i", 0.4592, 0.751, 0.017], ["H", "2i", 0.0221, 0.6396, 0.752], ["H", "2i", 0.0453, 0.6723, 0.4436], ["H", "2i", 0.0816, 0.9652, 0.084], ["H", "2i", 0.135, 0.2093, 0.6585], ["H", "2i", 0.1535, 0.9717, 0.607], ["H", "2i", 0.213, 0.5667, 0.0457], ["H", "2i", 0.2929, 0.4418, 0.5182], ["H", "2i", 0.3138, 0.4412, 0.384], ["H", "2i", 0.3494, 0.7791, 0.3949], ["H", "2i", 0.3672, 0.1972, 0.9611], ["H", "2i", 0.3869, 0.8348, 0.0268], ["H", "2i", 0.3814, 0.1656, 0.3253], ["H", "2i", 0.4236, 0.657, 0.1548], ["H", "2i", 0.4663, 0.5402, 0.0668], ["H", "2i", 0.4709, 0.9511, 0.6835], ["O", "2i", 0.36, 0.1113, 0.5083], ["O", "2i", 0.3944, 0.6989, 0.9081], ["O", "2i", 0.469, 0.0682, 0.1275], ["N", "2i", 0.3773, 0.481, 0.7001], ["Cl", "2i", -0.0002, 0.6973, 0.1743], ["Cl", "2i", 0.0768, 0.2534, 0.1024]], "relaxed_in": "r²SCAN+rVV10", "starting_structure": "a measured one from the Crystallography Open Database"}, "values": {"sites": {"C1": {"Vzz_1e21_V_per_m2": -3.31, "asymmetry": 0.88}, "C2": {"Vzz_1e21_V_per_m2": 2.49, "asymmetry": 0.74}, "C3": {"Vzz_1e21_V_per_m2": -3.56, "asymmetry": 0.63}, "C4": {"Vzz_1e21_V_per_m2": 2.1, "asymmetry": 0.33}, "C5": {"Vzz_1e21_V_per_m2": 1.64, "asymmetry": 0.74}, "C6": {"Vzz_1e21_V_per_m2": 2.64, "asymmetry": 0.28}, "C7": {"Vzz_1e21_V_per_m2": 1.51, "asymmetry": 0.92}, "C8": {"Vzz_1e21_V_per_m2": 3.19, "asymmetry": 0.21}, "C9": {"Vzz_1e21_V_per_m2": 3.75, "asymmetry": 0.3}, "C10": {"Vzz_1e21_V_per_m2": 3.72, "asymmetry": 0.13}, "C11": {"Vzz_1e21_V_per_m2": 2.48, "asymmetry": 0.55}, "C12": {"Vzz_1e21_V_per_m2": 1.52, "asymmetry": 0.31}, "C13": {"Vzz_1e21_V_per_m2": -3.63, "asymmetry": 0.04}, "C14": {"Vzz_1e21_V_per_m2": 0.78, "asymmetry": 0.28}, "C15": {"Vzz_1e21_V_per_m2": 3.07, "asymmetry": 0.86}, "C16": {"Vzz_1e21_V_per_m2": 4.72, "asymmetry": 0.12}, "C17": {"Vzz_1e21_V_per_m2": 1.49, "asymmetry": 0.67}, "C18": {"Vzz_1e21_V_per_m2": 5.45, "asymmetry": 0.1}, "H1": {"Vzz_1e21_V_per_m2": 2.64, "asymmetry": 0.01, "isotope": "2H", "quadrupole_coupling_size_MHz": 0.183, "highest_NQR_line_MHz": 0.138}, "H2": {"Vzz_1e21_V_per_m2": 2.79, "asymmetry": 0.06, "isotope": "2H", "quadrupole_coupling_size_MHz": 0.193, "highest_NQR_line_MHz": 0.147}, "H3": {"Vzz_1e21_V_per_m2": 2.88, "asymmetry": 0.09, "isotope": "2H", "quadrupole_coupling_size_MHz": 0.199, "highest_NQR_line_MHz": 0.154}, "H4": {"Vzz_1e21_V_per_m2": 2.9, "asymmetry": 0.06, "isotope": "2H", "quadrupole_coupling_size_MHz": 0.201, "highest_NQR_line_MHz": 0.154}, "H5": {"Vzz_1e21_V_per_m2": 2.78, "asymmetry": 0.06, "isotope": "2H", "quadrupole_coupling_size_MHz": 0.192, "highest_NQR_line_MHz": 0.147}, "H6": {"Vzz_1e21_V_per_m2": 2.82, "asymmetry": 0.03, "isotope": "2H", "quadrupole_coupling_size_MHz": 0.195, "highest_NQR_line_MHz": 0.148}, "H7": {"Vzz_1e21_V_per_m2": 2.82, "asymmetry": 0.05, "isotope": "2H", "quadrupole_coupling_size_MHz": 0.195, "highest_NQR_line_MHz": 0.149}, "H8": {"Vzz_1e21_V_per_m2": 2.81, "asymmetry": 0.04, "isotope": "2H", "quadrupole_coupling_size_MHz": 0.194, "highest_NQR_line_MHz": 0.148}, "H9": {"Vzz_1e21_V_per_m2": 2.42, "asymmetry": 0.05, "isotope": "2H", "quadrupole_coupling_size_MHz": 0.167, "highest_NQR_line_MHz": 0.127}, "H10": {"Vzz_1e21_V_per_m2": 2.71, "asymmetry": 0.09, "isotope": "2H", "quadrupole_coupling_size_MHz": 0.187, "highest_NQR_line_MHz": 0.145}, "H11": {"Vzz_1e21_V_per_m2": 2.66, "asymmetry": 0.09, "isotope": "2H", "quadrupole_coupling_size_MHz": 0.184, "highest_NQR_line_MHz": 0.142}, "H12": {"Vzz_1e21_V_per_m2": 2.69, "asymmetry": 0.03, "isotope": "2H", "quadrupole_coupling_size_MHz": 0.186, "highest_NQR_line_MHz": 0.141}, "H13": {"Vzz_1e21_V_per_m2": 2.8, "asymmetry": 0.03, "isotope": "2H", "quadrupole_coupling_size_MHz": 0.194, "highest_NQR_line_MHz": 0.147}, "H14": {"Vzz_1e21_V_per_m2": 2.81, "asymmetry": 0.03, "isotope": "2H", "quadrupole_coupling_size_MHz": 0.194, "highest_NQR_line_MHz": 0.147}, "H15": {"Vzz_1e21_V_per_m2": 2.68, "asymmetry": 0.03, "isotope": "2H", "quadrupole_coupling_size_MHz": 0.185, "highest_NQR_line_MHz": 0.14}, "O1": {"Vzz_1e21_V_per_m2": -18.1, "asymmetry": 0.35, "isotope": "17O", "quadrupole_coupling_size_MHz": 11.2, "highest_NQR_line_MHz": 3.29}, "O2": {"Vzz_1e21_V_per_m2": 14.6, "asymmetry": 0.35, "isotope": "17O", "quadrupole_coupling_size_MHz": 9.03, "highest_NQR_line_MHz": 2.65}, "O3": {"Vzz_1e21_V_per_m2": -14.7, "asymmetry": 0.06, "isotope": "17O", "quadrupole_coupling_size_MHz": 9.12, "highest_NQR_line_MHz": 2.73}, "N": {"Vzz_1e21_V_per_m2": -8.11, "asymmetry": 0.03, "isotope": "14N", "quadrupole_coupling_size_MHz": 4.01, "highest_NQR_line_MHz": 3.04}, "Cl1": {"Vzz_1e21_V_per_m2": 35.2, "asymmetry": 0.15, "Vzz_axis": "towards a neighbouring C", "isotope": "35Cl", "quadrupole_coupling_size_MHz": 69.6, "highest_NQR_line_MHz": 34.9}, "Cl2": {"Vzz_1e21_V_per_m2": 34.9, "asymmetry": 0.12, "Vzz_axis": "towards a neighbouring C", "isotope": "35Cl", "quadrupole_coupling_size_MHz": 69.0, "highest_NQR_line_MHz": 34.6}}}, "ground_state": {"method": "r²SCAN+rVV10", "program": "dft", "energy_above_hull_meV_per_atom": 297, "magnetic_order": "none"}, "notes_on_the_results": {"notes": ["By Löwdin's projections, Cl1's p orbital along the axis of Vzz holds 1.27 electrons, and the two across it 1.94 each on average; Cl2's p orbital along the axis of Vzz holds 1.28 electrons, and the two across it 1.93 each on average. These counts move charge from anions to cations, so they compare only between sites with like neighbours, and to about 0.03 electron. In our tests such counts followed large changes of a gradient, but not always those of about 10%.", "Where the asymmetry is near 1, Vzz's sign and axis say little."]}, "run_times": {"this_property": ["r²SCAN+rVV10 single point with electric field gradients (78 atoms, 48 k-points): 31 s on 16 vCPUs (AMD EPYC).", "r²SCAN+rVV10 single point (78 atoms, 48 k-points): 40 s on 16 vCPUs (AMD EPYC).", "Together these used 19 vCPU-minutes."]}}